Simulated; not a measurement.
{"formula": "ZnInAsTe", "space_group": "R3m", "property": "band gap under pressure", "method": {"name": "r²SCAN+rVV10, from cells of slightly less and more volume with the shape and atoms relaxed, at 0 K", "program": "dft", "known_error": "In our tests of r²SCAN on nine mostly stiff crystals without moments, the gap's dE/d ln V was on average 1.0 eV from the measured one and its dE/dP 7 meV per GPa, though a soft crystal's error per GPa can be many times that."}, "notes": ["The slopes leave out spin–orbit coupling, which can change them.", "The remaining notes are on the crystal's structure and ground state.", "Without spin–orbit coupling, a narrow gap in r²SCAN+rVV10 of a compound of Sb, Te, Hg or Tl can be too wide as well as too narrow.", "With spin–orbit coupling a gap in r²SCAN+rVV10 is usually too narrow, so it needn't be nearer the real one than the gap without."], "values": {"gap_slope_with_pressure_meV_per_GPa": 81.0, "gap_slope_with_log_volume_eV": -4.51, "least_direct_gap_slope_with_log_volume_eV": -4.51, "hydrostatic_bulk_modulus_GPa": 55.7}, "structure": {"cell": {"a": 4.302, "c": 21.1}, "sites": [["Zn", "3a", 0, 0, 0], ["In", "3a", 0, 0, 0.4875], ["As", "3a", 0, 0, 0.1148], ["Te", "3a", 0, 0, 0.6226]], "relaxed_in": "r²SCAN+rVV10", "starting_structure": "a calculated one, made by putting other elements into a structure from the Materials Project or the Crystallography Open Database and relaxing it with the learned potential PET-OMat"}, "ground_state": {"method": "r²SCAN+rVV10", "program": "dft", "energy_above_hull_meV_per_atom": 10, "band_gap_eV": 0.66, "band_gap_with_spin_orbit_eV": 0.47, "magnetic_order": "none"}, "notes_on_the_results": {"notes": ["With 2% less and more volume (steps of 0.02 in ln V), and the shape and atoms relaxed, the pressure changes by +1.16 and −1.06 GPa, which is a bulk modulus of 55.7 GPa. Each 1% of volume changes a by 0.33% and c by 0.34%.", "The r²SCAN+rVV10 gap changes by +91 meV when squeezed and by −89 meV when stretched, so dE/d ln V is −4.51 eV and dE/dP is 81.0 meV per GPa.", "The gap stays direct, so the least direct gap has nearly the same slope."]}, "run_times": {"this_property": ["r²SCAN+rVV10 relaxation in a fixed cell, 5 runs (4 atoms, 392 k-points): from 14 s (1 step) to 52 s (3 steps) on 4 vCPUs (AMD EPYC), summing to 2.7 min.", "r²SCAN+rVV10 single point with band energies, 3 runs (4 atoms, bands at 39 k-points): from 11 s (242 k-points) to 15 s (196 k-points) on 4 vCPUs (AMD EPYC), summing to 41 s.", "Together these used 14 vCPU-minutes."]}}